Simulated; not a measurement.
{"formula": "K2PdF4", "space_group": "C2/m", "property": "large polarons", "method": {"name": "r²SCAN, by Fröhlich's model and Feynman's solution of it, from the band masses, the Born charges and the vibrations at Γ", "program": "dft", "known_error": "In our tests on six simple semiconductors and halides, the electrons' coupling lay within 20% of the value that follows from measurements in five (listed by Devreese, arXiv:cond-mat/0004497) and was half of it in CuCl (whose measured phonon we took from memory), and holes, edges of d or f bands and compounds of Pb, Bi or Po weren't tested."}, "notes": ["Masses are in electron masses, at the polar phonons' energy from each band edge, and α is the Fröhlich coupling. The model leaves out short-range forces, which can trap a carrier whatever its α.", "Here k is in the reciprocal vectors of the cell that is given.", "The remaining notes are on the crystal's structure and ground state.", "In our tests on compounds of Rh, Ir, Pd, Pt or Au with oxygen or a halogen, the gap in r²SCAN was typically 30 to 50% narrower than HSE06's, which may itself be too wide."], "structure": {"cell": {"a": 9.47, "b": 5.909, "c": 4.292, "beta": 91.38}, "sites": [["K", "4i", 0.3484, 0, 0.2787], ["Pd", "2a", 0, 0, 0], ["F", "8j", 0.1078, 0.2394, 0.2209]], "relaxed_in": "r²SCAN", "starting_structure": "a calculated one from the Materials Project"}, "values": {"electron_frohlich_coupling": 13.8, "electron_polaron_binding_meV": null, "electron_polaron_mass_m_e": null, "hole_frohlich_coupling": null, "hole_polaron_binding_meV": null, "hole_polaron_mass_m_e": null, "mean_longitudinal_polar_phonon_meV": 34}, "ground_state": {"method": "r²SCAN", "program": "dft", "energy_above_hull_meV_per_atom": 0, "magnetic_order": "none"}, "notes_on_the_results": {"notes": ["ε∞ is 2.29 and ε₀ is 4.76, and 1/ε∞ − 1/ε₀, as a mean over directions, is 0.226. The longitudinal polar modes that screen most lie between 21 and 69 meV. One mean stands for them only roughly.", "Electrons, at a point near k = (0.01, 0.48, −0.01): the conductivity mass is 5.3, and α uses ⟨√m⟩² = 8.4. Summed over the polar modes, α is 13.82, and with a mean phonon of 33 meV the length √(ħ/2mω) is 3.7 Å. The polaron is bound by 767 meV, and its mass is 17000. With the band's anisotropy, the coupling is taken to add to the polaron's mass as α = 20.73 would in a round band. By direction and band, the masses run from about 2.1 to 51 or more, so one mass stands for them only roughly. The polaron's binding and mass count as no value, since so strongly coupled a carrier may well trap itself and hop, which a large polaron's model doesn't describe.", "Holes, at the zone-boundary point k = (0.5, 0.5, −0.5): the conductivity mass is 12, and α uses ⟨√m⟩² = 15, over 2 bands. Summed over the polar modes, α is 18.37, and with a mean phonon of 34 meV the length √(ħ/2mω) is 2.7 Å. The polaron is bound by 1300 meV, and its mass is 56000. With the band's anisotropy, the coupling is taken to add to the polaron's mass as α = 22.50 would in a round band. The bands' mixing, which is left out, would make the polaron heavier. By direction and band, the masses run from about 7.1 to 150 or more, so one mass stands for them only roughly. The polaron's binding and mass are unsure, since so strongly coupled a carrier may well trap itself and hop, which a large polaron's model doesn't describe. None of these numbers for the holes counts as a value, since in r²SCAN another valley at the zone-boundary point k = (0, 0, 0.5), or a flat stretch of the band, lies within 0.05 eV of their edge, and the model leaves that out."]}, "run_times": {"this_property": ["r²SCAN DFPT Γ-point phonons, permittivity and Born charges with their ground state (7 atoms, 120 k-points, further k-points of its own for the field's response): 13 s on 16 vCPUs (AMD EPYC).", "r²SCAN single point with band energies (7 atoms, 80 k-points, bands at 393 k-points): 4 s on 16 vCPUs (AMD EPYC).", "r²SCAN single point with band energies, 5 runs (7 atoms, 80 k-points): from 6 s (bands at 1 k-point) to 14 s (bands at 189 k-points) on 4 vCPUs (AMD EPYC), summing to 41 s.", "Together these used 7.3 vCPU-minutes."]}}